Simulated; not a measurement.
{"formula": "NaPaCl5", "space_group": "C2/c", "property": "electric field gradients and quadrupole couplings", "method": {"name": "r²SCAN+rVV10", "program": "dft", "known_error": "In our tests on 74 crystals, none a known magnet or with a U, 83 quadrupole couplings lay typically 10% from the measured ones, but small ones can be far off, and in four salts with nearly degenerate d orbitals Fe's Mössbauer splittings were mostly 1.6 to 3 times too large."}, "notes": ["The gradients are for atoms at rest. Vzz is the tensor's principal value of largest size. A coupling is the size of eQVzz/h, for the isotope's tabulated quadrupole moment Q (Stone, IAEA, INDC(NDS)-0833, 2021). A site's number counts its element's sites in the structure's order.", "Spin–orbit coupling is left out, which can move the gradients at and beside Pa. In our tests it moved some heavy elements' by next to nothing, and Bi's in Bi₂Se₃ by over half.", "The gradients are those of the magnetic state, whose order, uneven filling of the orbitals or slight distortion can give a site a gradient or an asymmetry that the structure's symmetry forbids. Where it makes a site's atoms differ, the largest is given. An NQR line leaves out the hyperfine field of that order, which would split it.", "The remaining notes are on the crystal's structure and ground state.", "Few compounds of Pa have been made, so a missing competing phase is likelier than usual.", "A partly filled 5f shell has several states in r²SCAN, and a calculation can end in one that is up to 0.1 eV per atom above the lowest, with another gap and another ranking of the magnetic orders.", "r²SCAN puts the filled 5f levels of protactinium too high and the empty ones too low, so the real gap may be much wider than r²SCAN's, as it was by 1.5 to 2 eV in our tests of three dioxides.", "With spin–orbit coupling a gap in r²SCAN+rVV10 is usually too narrow, so it needn't be nearer the real one than the gap without.", "r²SCAN+rVV10 can choose the wrong magnetic order, or give one to a crystal that really has none."], "caution": "Some of these results are doubtful; see the notes after them.", "structure": {"cell": {"a": 11.465, "b": 8.058, "c": 10.402, "beta": 116.22}, "sites": [["Na", "4e", 0, 0.4808, 0.25], ["Pa", "4a", 0, 0, 0], ["Cl", "4e", 0, 0.1129, 0.25], ["Cl", "8f", 0.0729, 0.2998, 0.9731], ["Cl", "8f", 0.2397, 0.0935, 0.6446]], "relaxed_in": "r²SCAN+rVV10", "starting_structure": "a calculated one from the Alexandria database"}, "values": {"sites": {"Na": {"Vzz_1e21_V_per_m2": -0.54, "asymmetry": 0.44, "isotope": "23Na", "quadrupole_coupling_size_MHz": 1.36, "highest_NQR_line_MHz": 0.701}, "Pa": {"Vzz_1e21_V_per_m2": null}, "Cl1": {"Vzz_1e21_V_per_m2": 6.68, "asymmetry": 0.73, "Vzz_axis": "along c", "isotope": "35Cl", "quadrupole_coupling_size_MHz": 13.2, "highest_NQR_line_MHz": 7.16}, "Cl2": {"Vzz_1e21_V_per_m2": -3.3, "asymmetry": 0.98, "isotope": "35Cl", "quadrupole_coupling_size_MHz": 6.52, "highest_NQR_line_MHz": 3.75}, "Cl3": {"Vzz_1e21_V_per_m2": 3.9, "asymmetry": 0.38, "Vzz_axis": "towards a neighbouring Pa", "isotope": "35Cl", "quadrupole_coupling_size_MHz": 7.7, "highest_NQR_line_MHz": 3.94}}}, "ground_state": {"method": "r²SCAN+rVV10", "program": "dft", "energy_above_hull_meV_per_atom": 72, "magnetic_order": "antiferromagnetic", "kind_of_order_is_decided_in_this_method": false}, "notes_on_the_results": {"notes": ["In 10²¹ V/m², Vzz comes out as +36.7 (asymmetry 0.17) at Pa. That isn't given as a value, since the f shell may be partly filled, and this calculation can't be relied on for which of its orbitals are filled.", "By Löwdin's projections, Cl1's p orbital along the axis of Vzz holds 1.69 electrons, and the two across it 1.84 each on average; Cl2's p orbital along the axis of Vzz holds 1.85 electrons, and the two across it 1.79 each on average; Cl3's p orbital along the axis of Vzz holds 1.74 electrons, and the two across it 1.83 each on average. These counts move charge from anions to cations, so they compare only between sites with like neighbours, and to about 0.03 electron. In our tests an imbalance of under 0.2 electron followed the gradient poorly.", "Where the asymmetry is near 1, Vzz's sign and axis say little.", "The remaining notes are on the crystal's structure and ground state.", "The ground state's moments on protactinium are the spins alone, without the orbital moments that spin–orbit coupling brings. The real moments on protactinium, and their order, may be quite different, or they may vanish.", "The magnetic order is undecided, since the lowest states are too close to rank with confidence.", "The gap depends on the order: in r²SCAN+rVV10 and on the same k-points, another state, with a net moment of 1.0 μB per formula unit, has a gap that is 0.12 eV narrower."]}, "run_times": {"this_property": ["r²SCAN+rVV10 single point with electric field gradients (14 atoms, 98 k-points, spin-polarised): 1.8 min on 16 vCPUs (Intel Xeon).", "r²SCAN+rVV10 single point (14 atoms, 98 k-points, spin-polarised): 2.3 min on 16 vCPUs (Intel Xeon).", "Together these used 66 vCPU-minutes."]}}